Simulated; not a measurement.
{"formula": "Tb2Ni12P7", "space_group": "P-6", "property": "Bader charges", "method": {"name": "r²SCAN, with Bader's analysis of the density", "program": "our DFT code", "known_error": "In our tests on ten compounds of lanthanides with 4f in the core, our DFT code's charge on the lanthanide was 0.03 to 0.08 e higher than VASP's, and no other element's differed by more."}, "notes": ["Sites are numbered by element in the order of the structure's list, and are given only where an element's atoms differ by 0.05 e or more.", "A Bader charge is not an oxidation state: in a salt it's usually smaller, and in an alloy it also counts how the atoms share the space.", "Our own script averages the atoms' charges, and gives any maximum of the density on a bond between two like atoms of a non-metal or metalloid to those atoms.", "Electrons between the atoms, as in an electride, count as an atom's unless the density has a maximum there.", "The remaining notes are on the crystal's structure and ground state.", "Tb is calculated as trivalent, with its 4f electrons held in the core, so their moment and levels are left out. Its PAW file is pslibrary's, regenerated with an added f projector that was set by agreement with VASP."], "structure": {"cell": {"a": 8.978, "c": 3.675}, "sites": [["Tb", "1a", 0, 0, 0], ["Tb", "1d", "1/3", "2/3", 0.5], ["Ni", "3j", 0.0995, 0.3945, 0], ["Ni", "3j", 0.393, 0.2107, 0], ["Ni", "3k", 0.0474, 0.7634, 0.5], ["Ni", "3k", 0.5469, 0.1202, 0.5], ["P", "1e", "2/3", "1/3", 0], ["P", "3j", 0.0733, 0.6295, 0], ["P", "3k", 0.2637, 0.0383, 0.5]], "relaxed_in": "r²SCAN", "starting_structure": "a calculated one from the Materials Project"}, "values": {"mean_charges_e": {"Tb": 1.6, "Ni": 0.11, "P": -0.64}, "charges_of_unlike_sites_e": {"Ni1": 0.01, "Ni2": 0.08, "Ni3": 0.02, "Ni4": 0.31, "P1": -0.37, "P2": -0.67, "P3": -0.7}, "mean_basin_volumes_Å3": {"Tb": 14.7, "Ni": 10.5, "P": 14.4}}, "ground_state": {"method": "r²SCAN", "program": "our DFT code", "energy_above_hull_meV_per_atom": 0, "magnetic_order_without_4f_moments": "none"}, "run_times": {"this_property": ["Our DFT code, r²SCAN single point with Bader charges (21 atoms, 504 k-points): 63 s on 16 vCPUs (AMD EPYC)."]}}